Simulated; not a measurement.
{"formula": "Pd2GaAl2", "space_group": "P-3m1", "property": "orbital make-up of the electronic states", "method": {"name": "r²SCAN, with Löwdin's projections of the states", "program": "our DFT code", "known_error": "In our tests on 61 crystals, our DFT code and VASP agreed within 0.05 eV on a centre and 1 point on a share nine times in ten, but another choice of orbitals often changes a share by 10 to 60% of itself, and typically moves a centre by 0.1 eV, or by 0.3 for an early metal's d and 0.7 for a metal's p."}, "notes": ["Our DFT code projects the states on free atoms' orbitals, made orthogonal by Löwdin's method, and our own script averages over energy, so counts and shares are approximate.", "A shell's centre is the mean energy of the middle 80% of its filled states, over all its element's atoms, and its marks are the means around their 10% and 90% points. Its count includes its share of the bonds, so a formally empty shell has one too.", "Energies are from the Fermi level, and states are counted down to −12 eV, or −17 for Ga 4s, Ga 4p and Al 3p. A shell may have gaps between its marks, so its centre is a mean and needn't be a level. Weight in a distant band can pull a mark far out, and the centre too.", "Densities of states are of both spins, and are converged to about 5%, except beside narrow peaks and in dips. Those at the Fermi level are averaged over about 0.1 eV, so beside a steep edge they take in its tail.", "The rest of the states lies in shells that aren't named, such as most elements' outer s, or in no orbital, as between the atoms. Most metals' empty p shells aren't projected on, so their neighbours' counts and shares take in part of that weight."], "structure": {"cell": {"a": 4.218, "c": 5.185}, "sites": [["Pd", "2d", "1/3", "2/3", 0.161], ["Ga", "1a", 0, 0, 0], ["Al", "2d", "1/3", "2/3", 0.6456]], "relaxed_in": "r²SCAN", "starting_structure": "a calculated one from the Alexandria database"}, "values": {"filled_shells": {"Pd 4d": {"electrons_per_atom": 9.3, "centre_eV": -4.2, "lower_mark_eV": -6.0, "upper_mark_eV": -2.6}, "Ga 4s": {"electrons_per_atom": 1.1, "centre_eV": -7.19, "lower_mark_eV": -9.6, "upper_mark_eV": -1.7}, "Ga 4p": {"electrons_per_atom": 2.1, "centre_eV": -3.99, "lower_mark_eV": -7.6, "upper_mark_eV": -0.7}, "Al 3p": {"electrons_per_atom": 2.1, "centre_eV": -3.66, "lower_mark_eV": -7.8, "upper_mark_eV": -0.8}}, "states_at_the_fermi_level_per_eV_per_atom": 0.22, "mean_states_per_eV_per_atom_in_ranges_from_the_fermi_level": {"−1.5 to 0 eV": 0.34, "−0.3 to 0 eV": 0.22, "0 to 0.3 eV": 0.21, "0 to 1.5 eV": 0.21}, "shares_at_the_fermi_level_percent": {"Al 3p": 36, "Pd 4d": 25, "Ga 4p": 22, "Ga 4s": 4, "the rest": 12}, "states_at_the_fermi_level_per_eV_per_atom_of_its_element": {"Pd 4d": 0.14, "Ga 4s": 0.047, "Ga 4p": 0.24, "Al 3p": 0.2}}, "ground_state": {"method": "r²SCAN", "program": "our DFT code", "energy_above_hull_meV_per_atom": 33, "magnetic_order": "none"}, "notes_on_the_results": {"notes": ["Within 1.5 eV of the Fermi level the density of states, per eV and atom and averaged over about 0.1 eV, is highest (0.45) at −1.30 eV. Within 1.5 eV of the Fermi level it is lowest (0.20) at +0.75 eV."]}, "run_times": {"this_property": ["Our DFT code, r²SCAN single point with density of states (5 atoms, 700 k-points, 4,212-point k-mesh for the density of states): 25 s on 4 vCPUs (AMD EPYC)."]}}